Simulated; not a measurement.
{"material": "amorphous Sn₄₆In₂₄Ge₂₂Al₈ oxide", "nominal_atomic_percent": {"Al": 2.82, "Ge": 7.75, "In": 8.45, "O": 64.79, "Sn": 16.2}, "how_its_cells_were_made": "The learned potential PET-MAD-S 1.6 cooled 6 melts of about 100 atoms (starting temperature 3500 to 3900 K) at 76 to 86 K/ps, with its pressure corrected to DFT's, to 45% of their starting temperature, and then to 300 K in a few ps. VASP, in r²SCAN+rVV10 without spin, then relaxed each glass's atoms and volume at 0 K. Springs kept the hot anions from pairing. So fast a quench leaves more disorder than a real glass has, and the composition may really crystallise or unmix.", "cells": 6, "density": {"method": "The volume that VASP's r²SCAN+rVV10 gave after the learned potential's quench.", "known_error": "It was 4% from the measured density (root mean square) in 45 oxide glasses and dense films.", "g_per_cm3": 5.93}, "thermal_conductivity": {"method": "Calculated by the harmonic theory of Allen and Feldman, in r²SCAN+rVV10 without spin, by our plane-wave PAW DFT code. That relaxed each cell's atoms again at its volume, to 0.003 eV/Å, and found its force constants by perturbation theory, at 500 eV and Γ. They were interpolated to 4×4×4 wavevectors, with the long-ranged forces of the Born charges. A mode's diffusivity sums its couplings to the others by the heat flux, and we gave that sum's delta function a Gaussian's standard deviation of 1.1 to 1.2 meV, which is four spacings of the lower half of the modes. The modes have Bose–Einstein statistics, and the structure is frozen at every temperature. Anharmonicity, the long free paths of sound waves, any electrons' heat and a film's interfaces are left out.", "known_error": "It usually reads low, and it failed its check on films. For about 55 bulk oxide glasses at room temperature, it gave a median 0.8 of the measured value, and 0.65 to 1.1 for eight in ten. About a quarter of those were measured as diffusivities, which we multiplied by our own heat capacities. For 19 oxide and nitride films the median was 0.8 too, but that range was 0.5 to 1.6, and it predicted the changes between one laboratory's films no better than assuming none. In–Zn and In–Ga–Zn oxides read 0.45 to 0.75, and no oxide of Hf or Zr could be checked. Other temperatures are nearly unchecked, and the cold values can be much lower still, as Si₃N₄'s was at 100 K.", "numerical_tests": "In tests on three to fourteen oxide cells each, other k-points, a higher cutoff or HSE06 moved the value at 300 K by under 2%. Twice the atoms moved Al₂O₃'s by 2%, and SiO₂'s by −1 ± 8%. VASP's force constants, with our own sum, agreed within 3% in two cells.", "at_300_k_w_per_m_k": 0.733, "its_standard_error_over_the_cells": 0.02, "by_cell_at_300_k_w_per_m_k": {"1": 0.715, "2": 0.768, "3": 0.749, "4": 0.66, "5": 0.744, "6": 0.761}, "thermal_diffusivity_at_300_k_mm2_per_s": 0.306, "by_temperature_w_per_m_k": {"100 K": 0.403, "150 K": 0.534, "200 K": 0.624, "250 K": 0.688, "300 K": 0.733, "400 K": 0.789, "500 K": 0.821, "600 K": 0.84}}, "minimum_thermal_conductivity": {"method": "Cahill and Pohl's formula, for comparison, with the speeds of sound from Voigt's averages of VASP's r²SCAN+rVV10 elastic constants. For those a learned potential proposed how the ions follow a strain.", "known_error": "For about 75 oxides and nitrides, the value at 300 K was a median 1.0 times the measured one, and 0.7 to 1.6 for eight in ten. Such cells' Young's moduli average about a fifth under the measured ones, so the speeds are probably a tenth low.", "longitudinal_and_transverse_speeds_km_per_s": [5.14, 2.67], "at_300_k_w_per_m_k": 0.95, "at_high_temperature_w_per_m_k": 1.1}, "thermodynamics": {"method": "Our harmonic sums over the same r²SCAN+rVV10 modes of our DFT code, at constant volume.", "known_error": "They weren't checked against measurements. They leave out anharmonicity, expansion, the glass transition and the configurational entropy.", "heat_capacity_j_per_g_k": {"100 K": 0.168, "150 K": 0.251, "200 K": 0.316, "250 K": 0.366, "300 K": 0.404, "400 K": 0.453, "500 K": 0.482, "600 K": 0.499}, "vibrational_entropy_at_300_k_j_per_k_and_mole_of_atoms": 19.4, "zero_point_energy_mev_per_atom": 71.1}, "vibrations": {"method": "Our sums over the same harmonic r²SCAN+rVV10 modes and Allen–Feldman diffusivities of our DFT code, with the cells pooled. A participation ratio is 1 where all atoms share a mode's energy equally.", "known_error": "They weren't checked against measurements. In four cells of various glasses, VASP's wavenumbers agreed within about 5 cm⁻¹ (root mean square). So small a cell describes the lowest band poorly, and overstates a localised mode's participation ratio.", "columns": ["per cent of the modes", "their mean diffusivity in mm²/s", "per cent of the conductivity at 300 K", "their mean participation ratio at Γ", "per cent of the infrared intensity at Γ, by the Born charges of every cell"], "by_wavenumber_per_cm": {"0 to 100": [8.7, 0.583, 22.1, 0.25, 1.0], "100 to 200": [19.1, 0.401, 32.4, 0.34, 5.2], "200 to 300": [16.7, 0.273, 18.0, 0.4, 11.7], "300 to 400": [11.9, 0.194, 8.2, 0.33, 12.5], "400 to 500": [12.1, 0.212, 7.7, 0.27, 22.0], "500 to 600": [10.7, 0.218, 6.0, 0.23, 17.8], "600 to 700": [8.6, 0.18, 3.2, 0.18, 14.1], "700 to 800": [7.7, 0.142, 1.8, 0.13, 9.8], "800 to 900": [3.9, 0.076, 0.4, 0.06, 4.7], "900 to 1000": [0.6, 0.028, 0.0, 0.02, 1.1], "1000 to 1100": [0.1, 0.01, 0.0, 0.02, 0.1]}}, "dielectric_response": {"method": "Perturbation theory in r²SCAN+rVV10 by our DFT code, on a shifted 2×2×2 mesh, with the ions' part from the harmonic modes at Γ. One soft mode can dominate that part in a cell, so these are medians over every cell.", "known_error": "These weren't themselves checked against measurements. In 356 oxide cells both constants were a median 2% above those of a method in VASP, whose static constant erred by about 25% against measured oxides. That one was 1.6 to 1.8 times too high for five of nine films with much La or Zr, and only 0.4 to 0.6 of the four highest measured constants, those of Nb₂O₅, SrTa₂O₆, LaLuO₃ and a bismuth borate.", "electronic_dielectric_constant": 3.94, "static_dielectric_constant": 13.0, "mean_born_charges_e": {"Al": 2.89, "Ge": 3.52, "In": 3.37, "O": -2.0, "Sn": 4.04}}, "run_times": ["r²SCAN+rVV10 relaxation, perturbation theory with a field and Allen–Feldman sums in our DFT code, 6 runs (97 to 102 atoms): 562 to 751 s each on 16 vCPUs (AMD EPYC)."]}